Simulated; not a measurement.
{"material": "amorphous SiO₂/largely crystalline HfO₂ with an oxide layer of 75% Sn and 25% Li", "family": "dipole layers between amorphous silica and largely crystalline hafnia", "design": {"dopant": "Sn", "codopant": "Li", "share": 25}, "added_cations_1e14_per_cm2": {"Li": 1.81, "Sn": 5.44}, "method": "Learned potentials made this structure. NEP89 quenched the two films, and PET-MAD relaxed them, and then, with every mass set to 25 u, melted the middle of the stack at 5000 K, held it at 3200 K for 4.5 ps, cooled it to 1400 K in 9 ps and then to 100 K, and relaxed it. r²SCAN at 500 eV (PAW, Γ point, dipole correction) then relaxed it for up to 12 steps, towards 0.12 eV/Å. Atoms tagged 0 stayed where the potentials put them, and those tagged 2 moved as one body. The undoped stacks' and crystalline oxides' values were calculated beforehand in the DFT code, with the same PAW files. A threshold shift is the vacuum step of a blank, which is the same stack with a layer of HfO₂, less this stack's.", "check_against_measurements": "This method missed its check: for six elements, differences between mean shifts were 0.32 V off, where 0.25 was allowed and predicting no change gives 0.44. That supports a large change's direction, and not its size. The other quantities are unchecked. No measured shift was compared for Li. No measured shift was compared for Sn.", "limits": "There is no silicon channel, gate metal or fixed charge, and the layer was put at the interface by hand. The potentials have no explicit long-range electrostatics. PET-MAD's energies favour large dipoles more than r²SCAN's do, so it probably exaggerates differences between layers. The slab's free faces can set its gap. The melt's height is fixed by an assumed volume for each oxide, which the added thickness mostly repeats.", "note": "This is one small glass. Its step scatters from glass to glass by 0.6 to 1.2 V, depending on the layer, so only the mean of many is a prediction. A state's shares are as the DFT code divides it among the atoms, and another division would give other shares.", "zero_of_the_shifts": "The blank only adds HfO₂ to HfO₂, which should shift nothing, yet its vacuum step lies 0.26 ± 0.05 V from that of the stack with no layer, for an unknown cause. So the zero of these shifts is unsure by about that much, and those from the blank were mostly more negative than the measured ones.", "threshold_shift_of_all_cells_V": {"mean": -0.307, "standard_error": 0.076, "cells": 122, "mean_from_the_stack_with_no_layer": -0.059}, "r2SCAN": {"vacuum_step_hafnia_less_silica_eV": -0.434, "slab_gap_eV": 2.318, "highest_filled_state_shares": {"O": 0.95, "Si": 0.0, "Hf": 0.05, "Li": 0.0, "Sn": 0.0}, "lowest_empty_state_shares": {"O": 0.58, "Si": 0.04, "Hf": 0.03, "Li": 0.01, "Sn": 0.34}, "threshold_shift_V": -1.407, "largest_force_left_eV_per_angstrom": 0.055, "dopants": {"Li": {"effective_coordination_number": 4.24, "oxygen_bond_angstrom": 2.059, "share_of_its_oxygens_on_Si": 0.62, "share_of_its_oxygens_on_Hf": 0.38}, "Sn": {"effective_coordination_number": 4.79, "oxygen_bond_angstrom": 2.009, "share_of_its_oxygens_on_Si": 0.36, "share_of_its_oxygens_on_Hf": 0.6}}, "Si_O_Si_bridges": 42, "oxygens_on_one_Si": 12, "O_O_bonds": 0}, "structure_from_the_learned_potentials": {"cell_angstrom": [10.5, 10.5, 29.0], "elements": "O Si O Si O O Si Si O Si O Si O O O O Si O O O O Si Si O O O Si O O O O O Si O O O O Si O O O O Si O O Si Si Si O O O Si O O Si O O O O O O Si Si O O O O O Si Si Si Si O Hf O O Hf O O O Hf Hf O O O Hf O Hf O Hf O O Hf O O O O Hf O O O O O Hf Hf O O Hf Hf O O Hf Hf O Hf O O Hf O O O O O O O O Hf O Hf O Hf O O O O O O Hf O O O Hf Hf Hf Li O O O Sn Li O O Sn O Sn Sn O Sn Sn O O O O O O", "tags": "001110000111110001010111100110010101011101101011111100110110000000000011112222222112121111212222121111112121222222222121111222211122121211112111111111111111111111111", "positions_angstrom": [[10.264, 2.8, 5.525], [2.263, 7.018, 7.07], [4.955, 5.064, 12.331], [7.807, 0.652, 12.228], [3.961, 7.053, 11.005], [3.798, 2.827, 8.314], [10.419, 5.594, 7.565], [8.931, 3.667, 6.034], [3.517, 6.931, 6.066], [5.354, 6.21, 11.262], [6.018, 2.198, 9.563], [4.376, 2.359, 9.739], [7.974, 2.393, 12.402], [4.228, 0.749, 10.135], [2.628, 7.058, 8.65], [5.298, 7.05, 7.89], [6.586, 6.3, 8.483], [8.729, 7.794, 13.042], [7.691, 7.498, 8.548], [8.847, 6.542, 10.717], [1.378, 5.684, 6.886], [1.501, 10.341, 13.057], [5.104, 1.992, 14.813], [8.923, 2.468, 9.891], [1.265, 10.372, 11.416], [4.754, 1.205, 6.373], [3.985, 2.627, 6.71], [6.792, 0.132, 11.033], [1.66, 1.329, 13.689], [5.816, 10.239, 8.344], [1.142, 0.468, 6.155], [4.949, 8.144, 14.239], [9.658, 3.0, 8.595], [6.734, 2.243, 15.131], [2.437, 2.69, 6.162], [4.823, 0.394, 14.677], [10.167, 6.987, 8.342], [8.073, 6.602, 12.168], [3.805, 3.24, 10.947], [7.591, 10.477, 13.643], [7.506, 3.908, 5.248], [1.58, 8.106, 10.636], [5.84, 0.562, 9.766], [3.308, 9.922, 7.465], [0.129, 3.201, 11.676], [5.055, 7.336, 6.303], [0.779, 9.427, 10.12], [9.094, 7.532, 9.431], [6.062, 5.677, 9.905], [9.352, 0.663, 11.662], [9.693, 8.934, 10.01], [4.067, 3.707, 12.481], [1.452, 8.335, 6.561], [1.031, 9.946, 8.562], [2.489, 6.847, 10.226], [4.935, 2.642, 13.322], [5.306, 8.948, 6.08], [1.845, 5.45, 10.695], [6.523, 7.091, 11.966], [5.923, 6.235, 5.438], [10.247, 4.506, 8.747], [1.723, 9.815, 7.14], [6.281, 4.722, 6.009], [6.855, 5.044, 7.498], [4.933, 3.802, 6.081], [8.547, 2.899, 7.417], [9.44, 5.187, 6.344], [0.447, 2.175, 8.01], [0.943, 2.064, 6.441], [4.836, 10.209, 7.038], [4.095, 9.451, 14.705], [9.368, 2.289, 11.415], [2.657, 3.965, 13.239], [4.012, 9.51, 18.296], [0.571, 6.443, 23.689], [0.566, 8.885, 23.751], [9.321, 2.497, 23.328], [2.317, 6.492, 21.73], [4.067, 6.442, 23.687], [2.318, 1.245, 21.746], [2.317, 7.738, 23.319], [5.439, 1.838, 19.561], [9.409, 5.478, 18.212], [9.318, 9.217, 21.937], [8.156, 4.544, 16.038], [5.82, 2.497, 23.328], [2.301, 5.103, 18.067], [7.319, 9.46, 18.22], [3.82, 8.969, 16.245], [2.106, 1.108, 19.599], [5.815, 6.496, 21.73], [4.199, 5.397, 20.097], [0.57, 5.079, 22.212], [2.318, 3.963, 21.931], [7.569, 8.885, 23.752], [0.569, 3.641, 23.747], [5.674, 3.402, 18.139], [9.318, 7.741, 23.321], [8.608, 0.55, 17.603], [8.983, 8.271, 17.928], [3.786, 7.876, 19.399], [6.72, 5.977, 17.761], [4.0, 0.201, 20.122], [9.563, 8.317, 19.906], [4.068, 10.331, 22.228], [3.496, 2.52, 18.969], [9.321, 6.493, 21.733], [2.379, 6.398, 19.66], [7.57, 10.333, 22.231], [5.82, 3.967, 21.933], [7.57, 1.199, 23.705], [2.319, 2.494, 23.329], [0.568, 10.331, 22.229], [9.322, 3.963, 21.929], [7.572, 5.079, 22.21], [0.572, 1.198, 23.705], [4.066, 8.883, 23.749], [9.208, 1.416, 19.452], [4.07, 1.197, 23.704], [4.394, 5.534, 16.327], [5.698, 8.182, 17.901], [8.207, 5.181, 12.923], [9.42, 1.973, 14.977], [5.82, 9.221, 21.941], [7.572, 3.642, 23.743], [5.819, 1.249, 21.746], [5.818, 7.739, 23.319], [0.262, 10.348, 20.074], [8.359, 3.746, 14.329], [0.594, 2.411, 19.55], [4.068, 5.079, 22.212], [2.317, 9.218, 21.938], [7.273, 5.149, 20.104], [9.319, 1.244, 21.747], [0.795, 5.06, 20.147], [7.567, 6.444, 23.683], [2.312, 10.451, 18.06], [0.434, 4.135, 18.415], [7.397, 2.415, 19.721], [0.815, 7.657, 19.586], [4.068, 3.64, 23.745], [7.593, 4.14, 18.411], [5.406, 7.163, 16.138], [5.904, 6.668, 19.588], [7.066, 8.599, 14.193], [1.456, 3.158, 16.721], [5.686, 0.337, 18.278], [0.3, 9.595, 13.852], [8.575, 6.558, 16.754], [3.269, 7.606, 12.949], [1.328, 6.663, 13.132], [4.073, 2.609, 15.86], [1.058, 4.801, 12.417], [7.21, 7.026, 15.36], [3.814, 3.902, 17.38], [8.01, 0.68, 15.626], [10.255, 6.886, 15.747], [10.421, 7.694, 14.035], [0.894, 2.583, 14.979], [10.463, 4.16, 14.106], [7.425, 7.921, 19.876], [2.86, 9.49, 13.563], [7.109, 9.541, 16.11], [9.234, 2.99, 18.098], [8.011, 10.292, 20.004]]}, "structure_after_r2SCAN": {"cell_angstrom": [10.5, 10.5, 29.0], "elements": "O Si O Si O O Si Si O Si O Si O O O O Si O O O O Si Si O O O Si O O O O O Si O O O O Si O O O O Si O O Si Si Si O O O Si O O Si O O O O O O Si Si O O O O O Si Si Si Si O Hf O O Hf O O O Hf Hf O O O Hf O Hf O Hf O O Hf O O O O Hf O O O O O Hf Hf O O Hf Hf O O Hf Hf O Hf O O Hf O O O O O O O O Hf O Hf O Hf O O O O O O Hf O O O Hf Hf Hf Li O O O Sn Li O O Sn O Sn Sn O Sn Sn O O O O O O", "tags": "001110000111110001010111100110010101011101101011111100110110000000000011112222222112121111212222121111112121222222222121111222211122121211112111111111111111111111111", "positions_angstrom": [[10.264, 2.8, 5.525], [2.263, 7.018, 7.07], [4.927, 5.16, 12.323], [7.75, 0.692, 12.14], [3.917, 7.091, 10.966], [3.798, 2.827, 8.314], [10.419, 5.594, 7.565], [8.931, 3.667, 6.034], [3.517, 6.931, 6.066], [5.322, 6.278, 11.231], [6.022, 2.227, 9.532], [4.388, 2.413, 9.74], [7.867, 2.427, 12.286], [4.231, 0.81, 10.153], [2.628, 7.058, 8.65], [5.298, 7.05, 7.89], [6.586, 6.3, 8.483], [8.697, 7.863, 12.946], [7.691, 7.498, 8.548], [8.847, 6.548, 10.683], [1.378, 5.684, 6.886], [1.371, 10.435, 12.915], [4.915, 2.069, 14.657], [8.895, 2.431, 9.847], [1.165, 10.474, 11.286], [4.754, 1.205, 6.373], [3.985, 2.627, 6.71], [6.8, 0.116, 10.939], [1.527, 1.426, 13.526], [5.816, 10.239, 8.344], [1.142, 0.468, 6.155], [4.763, 8.234, 13.978], [9.658, 3.0, 8.595], [6.538, 2.304, 15.009], [2.437, 2.69, 6.162], [4.655, 0.477, 14.475], [10.167, 6.987, 8.342], [8.028, 6.666, 12.106], [3.797, 3.386, 10.848], [7.466, 10.5, 13.524], [7.506, 3.908, 5.248], [1.548, 8.152, 10.628], [5.825, 0.596, 9.734], [3.308, 9.922, 7.465], [0.046, 3.273, 11.616], [5.055, 7.336, 6.303], [0.73, 9.445, 10.084], [9.087, 7.541, 9.412], [6.034, 5.688, 9.894], [9.32, 0.712, 11.671], [9.653, 8.958, 9.968], [3.999, 3.824, 12.397], [1.452, 8.335, 6.561], [1.031, 9.946, 8.562], [2.441, 6.878, 10.218], [4.849, 2.702, 13.159], [5.306, 8.948, 6.08], [1.761, 5.505, 10.677], [6.494, 7.196, 11.872], [5.923, 6.235, 5.438], [10.247, 4.506, 8.747], [1.723, 9.815, 7.14], [6.281, 4.722, 6.009], [6.855, 5.044, 7.498], [4.933, 3.802, 6.081], [8.547, 2.899, 7.417], [9.44, 5.187, 6.344], [0.447, 2.175, 8.01], [0.943, 2.064, 6.441], [4.836, 10.209, 7.038], [3.926, 9.545, 14.454], [9.31, 2.327, 11.382], [2.59, 4.071, 13.134], [3.616, 9.676, 17.958], [0.159, 6.636, 23.352], [0.154, 9.078, 23.413], [8.909, 2.69, 22.99], [1.905, 6.685, 21.393], [3.655, 6.635, 23.35], [1.906, 1.437, 21.409], [1.905, 7.931, 22.982], [5.049, 1.991, 19.236], [9.009, 5.62, 17.981], [8.906, 9.41, 21.6], [7.852, 4.655, 15.824], [5.408, 2.69, 22.991], [1.897, 5.299, 17.715], [6.905, 9.582, 17.986], [3.512, 9.042, 15.939], [1.706, 1.259, 19.262], [5.403, 6.689, 21.392], [3.792, 5.572, 19.748], [0.158, 5.272, 21.875], [1.906, 4.155, 21.594], [7.157, 9.078, 23.415], [0.157, 3.834, 23.41], [5.279, 3.561, 17.836], [8.906, 7.933, 22.983], [8.293, 0.63, 17.38], [8.598, 8.414, 17.657], [3.329, 8.074, 19.068], [6.338, 6.129, 17.433], [3.593, 0.358, 19.775], [9.155, 8.442, 19.636], [3.656, 10.524, 21.891], [3.114, 2.696, 18.696], [8.909, 6.685, 21.396], [1.974, 6.585, 19.319], [7.158, 10.526, 21.893], [5.408, 4.16, 21.596], [7.158, 1.392, 23.368], [1.907, 2.687, 22.991], [0.156, 10.524, 21.892], [8.91, 4.156, 21.592], [7.16, 5.272, 21.872], [0.16, 1.39, 23.368], [3.654, 9.076, 23.411], [8.831, 1.582, 19.173], [3.658, 1.39, 23.367], [4.03, 5.645, 16.006], [5.299, 8.303, 17.639], [8.111, 5.227, 12.812], [9.238, 2.001, 14.83], [5.408, 9.414, 21.604], [7.16, 3.834, 23.406], [5.407, 1.441, 21.409], [5.406, 7.932, 22.982], [-0.125, 10.523, 19.746], [8.19, 3.787, 14.196], [0.217, 2.581, 19.255], [3.656, 5.271, 21.874], [1.905, 9.41, 21.6], [6.862, 5.313, 19.771], [8.907, 1.436, 21.41], [0.413, 5.229, 19.818], [7.155, 6.637, 23.346], [1.944, 10.653, 17.671], [0.061, 4.293, 18.131], [7.007, 2.572, 19.386], [0.396, 7.819, 19.262], [3.656, 3.833, 23.407], [7.209, 4.275, 18.09], [5.129, 7.227, 15.889], [5.496, 6.802, 19.274], [6.833, 8.661, 13.977], [1.244, 3.199, 16.574], [5.299, 0.491, 17.943], [0.203, 9.693, 13.763], [8.26, 6.714, 16.51], [3.155, 7.666, 12.829], [1.241, 6.73, 13.091], [3.808, 2.694, 15.613], [0.955, 4.871, 12.394], [6.942, 7.104, 15.075], [3.405, 4.039, 17.086], [7.773, 0.721, 15.449], [10.04, 6.963, 15.65], [10.36, 7.794, 13.98], [0.7, 2.559, 14.862], [10.332, 4.192, 14.038], [7.012, 8.078, 19.583], [2.734, 9.586, 13.299], [6.781, 9.614, 15.89], [8.87, 3.124, 17.787], [7.586, 10.472, 19.72]]}, "run_times": ["melt and quench of 2 cells with the learned potential PET-MAD, 64 runs (165 atoms): 2,043 to 7,352 s each on 4 vCPUs (AMD EPYC, Intel Xeon).", "r²SCAN relaxation, 126 runs (165 atoms): 115 to 735 s each on 16 vCPUs (AMD EPYC, Intel Xeon).", "HSE06 single point, 3 runs (165 atoms): 440 to 572 s each on 16 vCPUs (AMD EPYC)."]}